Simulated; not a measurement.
{"formula": "BaCaMgP2", "space_group": "Cmc2_1", "property": "relaxed structure and formation energy", "method": {"name": "r²SCAN+rVV10", "program": "our DFT code", "known_error": "On compounds with a large volume per atom in our tests, it missed measured formation enthalpies by 0.06 eV per atom and volumes by 1.7% on average. Its competing phases and elements may have used any of our builds. Put on one zero, their energies agreed within 0.13 meV per atom in nine of ten, but about one magnetic run in fifty ended in another state."}, "notes": ["A learned potential took the relaxation's first steps, and DFT finished it. No distortion of lower symmetry was looked for, except any that an order of spins or orbitals brings, so the crystal may be unstable against one.", "The hull is built from a list of measured and predicted phases of these elements, in the same method. Most of those were relaxed by a learned potential and then loosely by DFT, which in a few left the potential's cell as it was.", "A label such as P1 counts that element's sites, in the structure's order.", "The formation energy is relative to bcc Ba, fcc Ca, hcp Mg and black P (measured enthalpies usually start from red P or else from white P, which lies higher).", "Our list of phases has no other structure of this formula, so none was compared."], "caution": "Some of these results are doubtful; see the notes after them.", "structure": {"cell": {"a": 4.34, "b": 17.305, "c": 6.976}, "sites": [["Ba", "4a", 0, 0.1988, 0], ["Ca", "4a", 0, 0.0271, 0.2953], ["Mg", "4a", 0, 0.4078, 0.131], ["P", "4a", 0, 0.1617, 0.5381], ["P", "4a", 0, 0.4469, 0.5028]], "relaxed_in": "r²SCAN+rVV10", "before_relaxation": {"source": "a calculated one from the Open Quantum Materials Database", "space_group": "Cmc2_1", "cell": {"a": 4.363, "b": 17.37, "c": 7.056}, "sites": [["Ba", "4a", 0, 0.1993, 0], ["Ca", "4a", 0, 0.0273, 0.3049], ["Mg", "4a", 0, 0.4082, 0.1393], ["P", "4a", 0, 0.1614, 0.5464], ["P", "4a", 0, 0.4467, 0.5112]]}}, "values": {"formation_energy_eV_per_atom": -1.277, "energy_above_hull_meV_per_atom": 0, "cohesive_energy_eV_per_atom": 3.95, "band_gap_eV": 1.04, "gap_is_direct": false, "least_direct_gap_eV": 1.24, "density_g_per_cm3": 3.34, "volume_Å3_per_atom": 26.2, "magnetic_order": "none", "dimensions_of_bonding": 3, "is_polar": true, "nearest_neighbours_Å": {"Mg–P": 2.56, "Ca–P": 2.88, "Ba–P": 3.26}, "neighbours": {"Ba": "6 P (5 at 3.26 to 3.33 and 1 at 3.81 Å), 1 Ca at 3.61 Å and 3 Mg (1 at 3.73 and 2 at 3.84 Å) [BaP₆ octahedron, uneven bonds, angles 81 to 103°]", "Ca": "5 P (1 at 2.88, 2 at 2.95 and 2 at 3.01 Å) [CaP₅ square pyramid; 1 more P at 3.73 Å]", "Mg": "4 P (2 at 2.56, 1 at 2.67 and 1 at 2.68 Å) [MgP₄ tetrahedron, angles 95 to 116°]", "P1": "2 Mg at 2.56 Å (116° apart), 1 Ca at 2.88 Å and 4 Ba (2 at 3.26, 1 at 3.29 and 1 at 3.81 Å)", "P2": "2 Mg at 2.67 and 2.68 Å (124° apart), 4 Ca (2 at 2.95 and 2 at 3.01 Å) and 2 Ba at 3.33 Å"}, "shortest_distances_of_other_pairs_Å": {"Ca–Mg": 3.21, "Ca–Ca": 3.61}, "lowest_mixture_of_other_formulas": [{"formula": "BaCa2P2", "space_group": "P-3m1", "share_of_atoms": 0.5, "formation_energy_eV_per_atom": -1.357, "structure_is_by_analogy": true}, {"formula": "BaMg2P2", "space_group": "P-3m1", "share_of_atoms": 0.5, "formation_energy_eV_per_atom": -1.133, "structure_is_from": "the Materials Project"}], "energy_above_that_mixture_meV_per_atom": -33}, "repeats": [{"of": "relaxation and ground state", "report": ["VASP relaxed BaCaMgP₂ again in r²SCAN+rVV10, from our DFT code's structure but with its own starting spins, with VASP's own PAW files and energies of the elements. Our DFT code's values are in brackets.", "It has space group Cmc2_1, with a = 4.338 Å (4.340 Å), b = 17.303 Å (17.305 Å), c = 6.969 Å (6.976 Å), and no atom shifted by more than 0.005 Å within the cell.", "Formation energy: −1.276 eV per atom (−1.277).", "Volume: 26.16 Å³ per atom (26.20).", "Gap: 1.04 eV (1.04)."], "run_times": {"this_calculation": ["The learned potential PET-OMat, finite-difference Hessian to precondition DFT's relaxation (10 atoms): 14 s on 4 vCPUs (AMD EPYC)."]}}], "notes_on_the_results": {"notes": ["Through its 6 P, Ba shares a face with 1 Ca, edges with 6 Ba, 1 Ca and 3 Mg, and corners with 2 Ba (Ba–P–Ba 159°), 7 Ca and 6 Mg. Through its 5 P, Ca shares a face with 1 Ba, edges with 1 Ba, 4 Ca and 4 Mg, and corners with 7 Ba, 4 Ca (Ca–P–Ca 142°) and 2 Mg. Through its 4 P, Mg shares edges with 3 Ba and 4 Ca, and corners with 6 Ba, 2 Ca and 4 Mg (Mg–P–Mg 116 to 124°).", "The relaxed crystal is itself among the listed phases, one from OQMD.", "No moments survive from a start with parallel spins.", "The band gap is indirect, from Γ to the zone-boundary point k = (0, 1, 0). The least direct gap lies at the zone-boundary point k = (0, 1, 0). Here k is in the reciprocal axes of the conventional cell.", "At its size, the gap in r²SCAN+rVV10 is typically 20 to 40% too narrow, by our tests, and can be under half the real one."]}, "run_times": {"relaxation_and_ground_state": ["The learned potential PET-MAD, first guess at the structure, which DFT may not use (10 atoms): 12 s on 4 vCPUs (Intel Xeon).", "Our DFT code, r²SCAN+rVV10 single point, 2 runs (10 atoms): 17 s (162 k-points) and 21 s (40 k-points, spin-polarised) on 4 vCPUs (AMD EPYC).", "Our DFT code, r²SCAN+rVV10 relaxation (10 atoms, 40 k-points, 5 steps): 18 s on 4 vCPUs (AMD EPYC).", "Our DFT code, r²SCAN+rVV10 single point with band energies (10 atoms, 40 k-points, bands at 63 k-points): 9 s on 16 vCPUs (AMD EPYC).", "Our DFT code, r²SCAN+rVV10 single point with band energies (10 atoms, 40 k-points, bands at 8 k-points): 12 s on 4 vCPUs (Intel Xeon).", "Together these used 7.7 vCPU-minutes."]}}